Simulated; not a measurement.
{"property": "capture of carriers at a defect's level", "host": "α-Al₂O₃", "formula": "Al2O3", "space_group": "R-3c", "defect": "Nb on a site of Al", "symbol": "Nb_Al", "level": "(+1/0)", "series": ["Capture at the levels of Nb_Al in α-Al₂O₃", "Capture at the (+1/0) level of Nb_Al in α-Al₂O₃, alone and with a neighbouring defect", "Capture at the (+1/0) level of defects on a site of Al in α-Al₂O₃", "Capture at the (+1/0) level of Nb on a cation's site, in several hosts"], "method": "Every value is calculated by DFT, and not measured, in our plane-wave PAW DFT code. Each is under its method's name: the screened hybrid HSE06; DD-r²SCAN, which is r²SCAN with a share of 1/ε∞ = 0.322 of unscreened exact exchange; the middle-range hybrid HISS; or plain r²SCAN, whose gap is too narrow. The cell has 190 sites, on r²SCAN's lattice, with one mean-value k-point and smooth cutoffs centred on 510 eV (HSE06 and HISS) and 540 eV (DD-r²SCAN and r²SCAN). Each charge's start came from a search of many sites, shapes and spins in r²SCAN and HSE06. HSE06 relaxed those starts. To find two states that a downhill path joins, one charge's structure is then given the other charge and relaxed. Each method relaxed both states at those spins, and followed each along the line through the minima, with closed shells kept unpolarised. Lower electronic states were searched for at both minima's structures, and not at the other points. The points take a looser SCF tolerance than the default, which moved a test's energy by under 0.2 meV. Where the carrier leaves its orbital on the defect, the difference of the two curves is extended as a straight line. Levels have Kumagai and Oba's correction (Phys. Rev. B 89, 195205), and count from that method's own band edges. The ions beyond the cell are added, as a second vibration that a point charge displaces, to the relaxation energies, Huang–Rhys factors, light, barriers and cross-sections. Cross-sections follow Alkauskas, Yan and Van de Walle (Phys. Rev. B 90, 075202), on each method's anharmonic curves. All take HSE06's electron–phonon coupling with the bands within 26 meV of the edge, uncorrected for the cell's charge, and a point charge's Sommerfeld factor at HSE06's harmonic mean mass. That analysis is by our own code. There is no spin–orbit coupling, dispersion term, vibrational entropy or narrowing of the gap by vibrations.", "lab_check": {"result": "This kind missed most of the marks that were set before it was compared with measurements. Only its levels passed. The figures are HSE06's, mostly for Si, Ge and GaN, and no gate oxide or silicon nitride was checked.", "levels": "Passed in HSE06 and DD-r²SCAN, and missed in the other two. 55 of 57 were found, and missed by 0.13 eV on average (10% of the gap), and by up to 0.67. DD-r²SCAN's missed by 0.13, HISS's by 0.18 and r²SCAN's by 0.28. Differences within a host missed by 0.14 eV, which is 90% of their mean size, though those over 0.2 eV had the right sign in 93% of pairs. The only three in oxides (Ga₂O₃ and ZnO) were all about 0.4 eV too shallow (34 to 71% of their depth). HSE06's gaps of GaN and AlN are 8% too narrow, and the other hybrids' 5 to 16% too wide. Oxides' gaps may be further off.", "relaxation_energies": "Missed. 20 were too large by 0.17 eV on average (53% of the measured mean), as an offset and not a factor, and the other hybrids' were larger still. In GaN about 0.07 eV of that comes from how the measured ones are defined. Changes within a host were good to 28%, and those over 0.1 eV had the right sign in 96% of pairs. Ten phonon energies were 37% too low, largely as they leave out the ions beyond the cell.", "light": "Missed. All 16 energies were too low, by 0.45 eV on average (17%; DD-r²SCAN's missed by 12% and HISS's by 11%) and by up to 1.3 in ZnO, though changes over 0.2 eV within a host all had the right sign. Ten widths in GaN were within 11% on average, but their order was unreliable.", "cross_sections": "Missed badly. 30 of 44 got a value. The 16 that release under three times their relaxation energy were off by a median factor of 10, and by up to 10⁵. The other 14 were off by a median factor of about 6,000, and by up to 10¹⁰ or more, nearly all too low, as were all 7 at attractive centres.", "barriers": "Missed. The cross-sections' own had a value for only 11, which missed by 0.02 eV on average, or as much as their size. Of the 16 classical barriers on the curves, 8 were under 0.1 eV, and the rest were 0.12 to 2.3 eV. So a high barrier or a small cross-section here doesn't show that the real capture is slow."}, "known_error": "A random sample, of 69 levels of 25 defects, was repeated in HSE06 in a cell about twice as large, at one k-point. In gaps over 2 eV the levels moved by 0.3% of the gap on average, the relaxation energies by 1.5% of their mean and the barriers by 5% of theirs. In narrower gaps those were 1.3%, 7% and 27%, the last mostly in a few cases. Cross-sections typically moved under twofold, but at worst by over 10⁵ (in Ge). By the later, fuller set of those repeats, about one in nine distances between the minima, and one in seven Huang–Rhys factors, moved by 10% or more. Searching 26 crossings in all coordinates changed their barriers by about 20% of their mean, and lowered 5 by over 0.1 eV. In a small cell, VASP's HSE06 repeated 172 sums of the two relaxation energies to 0.3% of their mean in the wider gaps, and to 0.5% in the narrower. In one more it ended in another electronic state, and was 55% higher. A barrier that rests on an extended curve is rough. Searching 47 defects again, with three times the random moves, found a state that was over 0.1 eV lower at 5 of their 154 stable charges (3%), all in oxides.", "definitions": "Q is the mass-weighted distance along the straight line from the higher charge's minimum (x = 0) to the lower's (x = 1). A charge's relaxation energy is its energy at the other's structure above its own minimum. Its phonon energy is from the cell's curvature along Q about that minimum, and its Huang–Rhys factor counts the phonons in its relaxation. A barrier on the curves is the least classical energy at which the two states meet, with the carrier at its band's edge. Tunnelling or a crossing off the line can make a real activation energy far lower, and a repulsive centre's field adds to it. Marcus's is (released − λ)²/4λ, for the mean relaxation energy λ, where the two are within twofold. A capture is inverted if it releases more than the final charge's relaxation energy. Light's energies are vertical ones, between the level and that band's edge. They're given where they lie in the gap and both charges keep the carrier on the defect, and don't show that it glows. A width is at half height, for a Gaussian. It takes one vibration along the line for all those in the cell, and so is narrower than they would give wherever soft and stiff ones both take part. A cross-section is for direct capture by many phonons alone, into one final structure, and is the coefficient over √(3kT/m), with the density-of-states mass. It leaves out capture through excited or hydrogen-like states, other vibrations, Auger capture and light, so a real one can be far larger. The carrier is taken to be in its band, though many oxides trap holes by themselves. A host's atom between the sites, with an empty site beside it, has sometimes just swung aside by about 1 Å, with its bonds whole. A small v is a vacancy.", "band_gap_eV": {"HSE06": 8.11, "DD-r²SCAN": 10.15, "HISS": 9.45, "r²SCAN": 7.15}, "level_above_valence_band_eV": {"HSE06": 4.73, "DD-r²SCAN": 5.61, "HISS": 5.25, "r²SCAN": 3.99}, "distance_between_the_minima_u½Å": {"HSE06": 1.15, "DD-r²SCAN": 1.19, "HISS": 1.16, "r²SCAN": 1.18}, "longest_move_of_an_atom_Å": {"HSE06": 0.1, "DD-r²SCAN": 0.11, "HISS": 0.11, "r²SCAN": 0.1}, "part_of_each_relaxation_energy_from_ions_beyond_the_cell_eV": 0.39, "states": [{"charge": 1, "net_spin_μB": 1, "structure_in_HSE06": "One Nb lies on a 6-fold site of Al, with 6 O at 1.90 to 2.09 Å.", "relaxation_energy_eV": {"HSE06": 1.16, "DD-r²SCAN": 1.23, "HISS": 1.23, "r²SCAN": 1.13}, "phonon_energy_meV": {"HSE06": 72, "DD-r²SCAN": 73, "HISS": 75, "r²SCAN": 69}, "Huang_Rhys_factor": {"HSE06": 14.0, "DD-r²SCAN": 15.0, "HISS": 15.0, "r²SCAN": 14.0}}, {"charge": 0, "net_spin_μB": 2, "structure_in_HSE06": "One Nb lies on a 6-fold site of Al, with 6 O at 2.04 to 2.12 Å.", "relaxation_energy_eV": {"HSE06": 1.2, "DD-r²SCAN": 1.27, "HISS": 1.26, "r²SCAN": 1.17}, "phonon_energy_meV": {"HSE06": 70, "DD-r²SCAN": 71, "HISS": 72, "r²SCAN": 68}, "Huang_Rhys_factor": {"HSE06": 15.0, "DD-r²SCAN": 16.0, "HISS": 16.0, "r²SCAN": 15.0}}], "electron_capture": {"reaction": "Nb_Al(+1) + e⁻ → Nb_Al(0)", "centre": "attractive", "energy_released_eV": {"HSE06": 3.38, "DD-r²SCAN": 4.54, "HISS": 4.19, "r²SCAN": 3.16}, "Marcus's_barrier_eV": {"HSE06": 1.03, "DD-r²SCAN": 2.16, "HISS": 1.75, "r²SCAN": 0.88}, "emitted_light_eV": {"HSE06": 2.19, "DD-r²SCAN": 3.27, "HISS": 2.94, "r²SCAN": 1.98}, "its_width_at_0_K_eV": {"HSE06": 0.75, "DD-r²SCAN": 0.77, "HISS": 0.77, "r²SCAN": 0.73}, "absorbed_light_that_frees_the_carrier_eV": {"HSE06": 4.54, "DD-r²SCAN": 5.77, "HISS": 5.42, "r²SCAN": 4.28}, "doubts_on_the_cross_section": "The coupling is that of one of several orbitals of nearly the same energy, so the carrier's own may differ. An attractive centre often captures much faster through its hydrogen-like states.", "direct_multiphonon_cross_section_at_300_K_cm²": {"HSE06": 4.8e-22, "DD-r²SCAN": "under 1e-24", "HISS": "under 1e-24", "r²SCAN": 3.3e-21}, "in_HSE06": {"coupling_eV_per_u½Å": 0.0072, "coupling_taken_at": "Nb_Al(0)", "Sommerfeld_factor_at_300_K": 10.0, "coefficient_at_300_K_cm³_per_s": 9.1e-15, "cross_section_cm²": {"150 K": 5.1e-22, "450 K": 1.1e-21}, "its_activation_energy_near_300_K_eV": 0.03}}, "hole_capture": {"reaction": "Nb_Al(0) + h⁺ → Nb_Al(+1)", "centre": "neutral", "energy_released_eV": {"HSE06": 4.73, "DD-r²SCAN": 5.61, "HISS": 5.25, "r²SCAN": 3.99}, "barrier_rests_on_an_extended_curve_in": "HSE06, DD-r²SCAN, HISS and r²SCAN", "barrier_on_the_curves_eV": {"HSE06": "over 2.5", "DD-r²SCAN": "over 2.5", "HISS": "over 2.5"}, "Marcus's_barrier_eV": {"HSE06": "over 2.5", "DD-r²SCAN": "over 2.5", "HISS": "over 2.5", "r²SCAN": 1.76}, "emitted_light_eV": {"HSE06": 3.57, "DD-r²SCAN": 4.38, "HISS": 4.02, "r²SCAN": 2.87}, "its_width_at_0_K_eV": {"HSE06": 0.71, "DD-r²SCAN": 0.73, "HISS": 0.73, "r²SCAN": 0.69}, "absorbed_light_that_frees_the_carrier_eV": {"HSE06": 5.93, "DD-r²SCAN": 6.88, "HISS": 6.51, "r²SCAN": 5.17}, "doubts_on_the_cross_section": "In HSE06 the capture releases over three times its relaxation energy, where one vibration gives far too little, and other routes usually take over.", "direct_multiphonon_cross_section_at_300_K_cm²": {"HSE06": "under 1e-24", "DD-r²SCAN": "under 1e-24", "HISS": "under 1e-24", "r²SCAN": "under 1e-24"}, "in_HSE06": {"coupling_eV_per_u½Å": 0.009, "coupling_taken_at": "Nb_Al(+1)", "Sommerfeld_factor_at_300_K": 1.0}}, "agreement_between_methods": {"the_level_lies": {"in the gap's upper half": "HSE06, DD-r²SCAN, HISS and r²SCAN"}, "the_lower_barrier_on_the_curves_is": {"the electron's": "HSE06, DD-r²SCAN, HISS and r²SCAN"}, "the_electron's_capture_is": {"inverted": "HSE06, DD-r²SCAN, HISS and r²SCAN"}, "the_hole's_capture_is": {"inverted": "HSE06, DD-r²SCAN, HISS and r²SCAN"}, "range_of_λ_among_the_hybrids_as_percent_of_its_mean": 6}, "atoms_in_HSE06": {"orbital_that_takes_the_carrier": "By Löwdin's projections at x = 0.5 and one k-point, which can make like atoms differ, it has 81% on Nb1 (mostly d), and 0% on the half of the atoms that is furthest from the defect.", "bonds_and_near_distances_that_change_most_Å_from_+1_to_0": ["O1–Nb1 1.903 → 2.039", "Al1–O1 2.063 → 1.967", "Al3–O1 1.965 → 1.877", "O2–Al4 1.944 → 1.877", "Al2–O1 1.880 → 1.816", "O4–Nb1 2.065 → 2.124"], "columns": "atom | place at x = 0, in Å from the defect's middle | move to x = 1, in Å | moments at x = 0 and 1, in μB | Bader charges likewise", "nearest_atoms": ["Nb1 | 0.00 0.00 0.00 | 0.05 0.02 -0.02 | 0.76 1.49 | 2.55 2.07", "O1 | -1.71 0.11 -0.82 | -0.10 0.03 -0.02 | 0.00 0.07 | -1.53 -1.64", "O2 | 0.87 -1.59 -0.81 | 0.00 -0.06 -0.03 | 0.05 0.07 | -1.58 -1.64", "O3 | 1.04 1.50 -0.83 | 0.04 0.07 -0.01 | 0.05 0.07 | -1.59 -1.64", "O4 | -0.67 -1.32 1.44 | -0.02 0.01 0.02 | 0.03 0.04 | -1.60 -1.64", "O5 | 1.52 0.05 1.41 | 0.05 0.00 0.05 | 0.00 0.04 | -1.61 -1.64", "O6 | -0.74 1.32 1.44 | 0.00 0.00 0.02 | 0.03 0.04 | -1.61 -1.64", "Al1 | -2.42 1.46 0.58 | 0.04 -0.04 -0.03 | 0.01 0.02 | 2.59 2.59", "Al2 | -2.38 -1.42 -1.68 | 0.01 0.03 0.03 | 0.00 0.01 | 2.59 2.59", "Al3 | -2.37 1.41 -2.14 | 0.00 -0.02 0.02 | 0.00 0.01 | 2.59 2.59", "Al4 | 0.07 -2.77 -2.13 | 0.00 0.01 0.01 | 0.00 0.01 | 2.59 2.59"]}, "curves_in_HSE06": {"columns": "x | Q in u½Å | the cell's energy in eV above its own minimum, of Nb_Al(+1) | of Nb_Al(0). Brackets mark a point that the curve leaves out, as one charge's electrons are changing their state there or before it, and a dash one that wasn't obtained.", "points": ["-1.67 | -1.93 | 2.614 | (6.036)", "-1.25 | -1.44 | 1.412 | 4.299", "-0.83 | -0.96 | 0.611 | 2.798", "-0.42 | -0.48 | 0.148 | 1.635", "0.00 | 0.00 | 0.000 | 0.800", "0.25 | 0.29 | 0.051 | 0.446", "0.50 | 0.58 | 0.199 | 0.197", "0.75 | 0.86 | 0.440 | 0.049", "1.00 | 1.15 | 0.766 | 0.000", "1.42 | 1.64 | (1.475) | 0.138", "1.88 | 2.16 | – | 0.599", "2.35 | 2.70 | – | 1.399", "2.84 | 3.27 | – | 2.598"]}, "host_crystal": {"primitive_cell_Å": ["-4.7596 0.0000 0.0000", "2.3798 -4.1219 0.0000", "-2.3798 1.3740 4.3321"], "supercell_matrix": [[-2, -3, -1], [0, 2, -1], [3, 0, -1]], "nearest_image_Å": 12.7, "means_over_directions_in_r²SCAN": {"optical_permittivity": 3.1, "static_permittivity": 10.1, "mean_longitudinal_optical_phonon_meV": 108}, "masses_of_one_band_and_valley_in_HSE06": {"electron": {"density_of_states": 0.38, "harmonic_mean": 0.38}, "hole": {"density_of_states": 2.1, "harmonic_mean": 0.9}}}, "run_times": ["HSE06 relaxation and search for lower electronic states in our DFT code, 3 runs (190 atoms): 32 to 56 s each on one H100.", "HSE06 in our DFT code: both charges' relaxations, the points of both curves, and the searches for lower electronic states (190 atoms): 295 s on one H100.", "HSE06 relaxation of the perfect supercell, and band edges in the primitive cell, in our DFT code (190 atoms): 22 s on one H200.", "HSE06 electron–phonon couplings with the band edges in our DFT code (190 atoms): 208 s on one H100.", "DD-r²SCAN in our DFT code: both charges' relaxations, the points of both curves, and the searches for lower electronic states (190 atoms): 428 s on one H100.", "DD-r²SCAN relaxation of the perfect supercell, and band edges in the primitive cell, in our DFT code (190 atoms): 14 s on one H200.", "HISS in our DFT code: both charges' relaxations, the points of both curves, and the searches for lower electronic states (190 atoms): 359 s on one H100.", "HISS relaxation of the perfect supercell, and band edges in the primitive cell, in our DFT code (190 atoms): 28 s on one H200.", "r²SCAN in our DFT code: both charges' relaxations, the points of both curves, and the searches for lower electronic states (190 atoms): 1,149 s on 32 vCPUs (AMD EPYC 9755).", "r²SCAN relaxation of the perfect supercell, and band edges in the primitive cell, in our DFT code (190 atoms): 12 s on 32 vCPUs (AMD EPYC)."]}